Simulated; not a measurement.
{"formula": "HfWCr4", "space_group": "F-43m", "property": "relaxed structure and formation energy", "method": {"name": "r²SCAN", "program": "dft", "known_error": "On alloys and other crystals with few anions or none in our tests, it missed measured formation enthalpies by 0.05 eV per atom and volumes by 1.5% on average. Its competing phases and elements may have used any of our builds. Put on one zero, their energies agreed within 0.13 meV per atom in nine of ten, but about one magnetic run in fifty ended in another state."}, "notes": ["A learned potential took the relaxation's first steps, and DFT finished it. No distortion of lower symmetry was looked for, except any that an order of spins or orbitals brings, so the crystal may be unstable against one.", "The values with spin–orbit coupling rest on a further run, with no atom moved. All the others leave it out.", "The hull is built from a list of measured and predicted phases of these elements, in the same method. Most of those were relaxed by a learned potential and then loosely by DFT, which in a few left the potential's cell as it was.", "In our tests the cohesive energies of 22 transition metals missed by 0.4 eV per atom on average, and a compound carries its elements' errors in proportion.", "The states at the Fermi level are averaged over about 0.1 eV.", "Our list of phases has no other structure of this formula, so none was compared.", "r²SCAN puts the magnetic metals Cr, Fe and Co too low in energy beside many of their compounds, so one that has been made can seem unstable, most of all where that element is among its competing phases. In our tests, the formation energies of CoSb, Co₂P, Zr₂Co, HfCo₂, FeGe, FeSi and Cr₃Si lay about 0.1 to 0.2 eV per atom above measured ones, but those of Pt's alloys with Cr or Fe (CrPt₃, FePt, FePt₃ and Fe₃Pt) lay about as far below."], "structure": {"cell": {"a": 6.903}, "sites": [["Hf", "4a", 0, 0, 0], ["W", "4c", 0.25, 0.25, 0.25], ["Cr", "16e", 0.6244, 0.6244, 0.6244]], "relaxed_in": "r²SCAN", "before_relaxation": {"source": "a calculated one from the Alexandria database", "space_group": "F-43m", "cell": {"a": 6.944}, "sites": [["Hf", "4a", 0, 0, 0], ["W", "4c", 0.25, 0.25, 0.25], ["Cr", "16e", 0.6245, 0.6245, 0.6245]]}}, "values": {"formation_energy_eV_per_atom": 0.172, "energy_above_hull_meV_per_atom": 213, "cohesive_energy_eV_per_atom": 4.54, "band_gap_eV": 0.0, "states_at_fermi_level_per_eV_per_atom": 0.8, "unenhanced_sommerfeld_coefficient_mJ_per_K2_per_mol_of_atoms": 1.89, "density_g_per_cm3": 11.51, "volume_Å3_per_atom": 13.71, "magnetic_order": "none", "formation_energy_with_spin_orbit_eV_per_atom": 0.172, "band_gap_with_spin_orbit_eV": 0.0, "states_at_fermi_level_with_spin_orbit_per_eV_per_atom": 0.82, "dimensions_of_bonding": 3, "is_polar": false, "nearest_neighbours_Å": {"Cr–Cr": 2.43, "Hf–Cr": 2.86, "W–Cr": 2.86}, "neighbours": {"Hf": "12 Cr at 2.86 Å and 4 W at 2.99 Å", "W": "12 Cr at 2.86 Å and 4 Hf at 2.99 Å", "Cr": "6 Cr (3 at 2.43 and 3 at 2.45 Å), 3 W at 2.86 Å and 3 Hf at 2.86 Å [icosahedron]"}, "lowest_mixture_of_other_formulas": [{"formula": "Cr", "share_of_atoms": 0.667}, {"formula": "HfW2", "space_group": "Fd-3m", "share_of_atoms": 0.25, "formation_energy_eV_per_atom": -0.166, "structure_is_from": "the Materials Project"}, {"formula": "Hf", "share_of_atoms": 0.083}], "energy_above_that_mixture_meV_per_atom": 213}, "notes_on_the_results": {"notes": ["The formation energy is relative to hcp Hf, bcc W and antiferromagnetic bcc Cr.", "No lower state came from starting with parallel or opposed spins."]}, "run_times": {"relaxation_and_ground_state": ["The learned potential PET-OMat, first guess at the structure, which DFT may not use (6 atoms): 10 s on 4 vCPUs (AMD EPYC).", "r²SCAN single point, 20 runs: from 6 s (6 atoms, 7×7×7 k-mesh, light settings) to 72 s (12 atoms, 216 k-points, spin-polarised, light settings) on 4 vCPUs (AMD EPYC), summing to 8.1 min.", "r²SCAN relaxation (6 atoms, 8×8×8 k-mesh, 4 steps): 13 s on 4 vCPUs (AMD EPYC).", "r²SCAN relaxation, 5 runs (12 atoms): from 18 s (256 k-points, 5 steps) to 68 s (192 k-points, spin-polarised, 10 steps) on 16 vCPUs (AMD EPYC), summing to 3.4 min.", "r²SCAN single point with band energies (6 atoms, 8×8×8 k-mesh, bands at 108 k-points): 15 s on 4 vCPUs (AMD EPYC).", "r²SCAN single point with density of states (6 atoms, 6×6×6 k-mesh, 12×12×12 k-mesh for the density of states): 11 s on 4 vCPUs (AMD EPYC).", "r²SCAN+SOC single point with density of states (6 atoms, 6×6×6 k-mesh, 12×12×12 k-mesh for the density of states): 9 s on 16 vCPUs (AMD EPYC).", "Together these used 92 vCPU-minutes."]}}